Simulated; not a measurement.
{"material": "amorphous SiO₂/largely crystalline HfO₂ with an oxide layer of Bi, at 3.6×10¹⁴ cations/cm²", "family": "thinner and thicker dipole layers between amorphous silica and largely crystalline hafnia", "design": {"dopant": "Bi", "codopant": null, "share": 50, "cations": 4}, "added_cations_1e14_per_cm2": {"Bi": 3.63}, "method": "Learned potentials made this structure. NEP89 quenched the two films, and PET-MAD relaxed them, and then, with every mass set to 25 u, melted the middle of the stack at 5000 K, held it at 3200 K for 4.5 ps, cooled it to 1400 K in 9 ps and then to 100 K, and relaxed it. r²SCAN at 500 eV (PAW, Γ point, dipole correction) then relaxed it for up to 12 steps, towards 0.12 eV/Å. Atoms tagged 0 stayed where the potentials put them, and those tagged 2 moved as one body. The undoped stacks' and crystalline oxides' values were calculated beforehand in the DFT code, with the same PAW files. A threshold shift is the vacuum step of a blank, which is the same stack with a layer of HfO₂, less this stack's. The blank's layer has as many cations as this one. What HSE06 adds to the blank is taken from a blank with eight. No cell was tested for whether bonds still join the silica to the hafnia.", "check_against_measurements": "At this dose the method failed its check. With La, Al and Y, mean shifts from the blank were 0.165 V off, where predicting no shift gives 0.166, though the three came out in the measured order. From the stack with no layer, which wasn't the check's zero, they were 0.05 V off. The measured values were interpolated or scaled from other doses, and the other elements and quantities are unchecked at this one. No measured shift was compared for Bi.", "limits": "There is no silicon channel, gate metal or fixed charge, and the layer was put at the interface by hand. The potentials have no explicit long-range electrostatics. PET-MAD's energies favour large dipoles more than r²SCAN's do, so it probably exaggerates differences between layers. The slab's free faces can set its gap. The melt's height is fixed by an assumed volume for each oxide, which the added thickness mostly repeats.", "note": "This is one small glass. Its step scatters from glass to glass by 0.6 to 1.2 V, depending on the layer, so only the mean of many is a prediction. A state's shares are as the DFT code divides it among the atoms, and another division would give other shares.", "zero_of_the_shifts": "The blank only adds HfO₂ to HfO₂, which should shift nothing, yet its vacuum step lies 0.21 ± 0.05 V from that of the stack with no layer, for an unknown cause. So the zero of these shifts is unsure by about that much, and those from the blank were mostly more negative than the measured ones.", "threshold_shift_of_all_cells_V": {"mean": -0.483, "standard_error": 0.069, "cells": 128, "mean_from_the_stack_with_no_layer": -0.269}, "r2SCAN": {"vacuum_step_hafnia_less_silica_eV": -0.58, "slab_gap_eV": 4.105, "highest_filled_state_shares": {"Si": 0.0, "O": 0.81, "Hf": 0.05, "Bi": 0.14}, "lowest_empty_state_shares": {"Si": 0.05, "O": 0.49, "Hf": 0.16, "Bi": 0.3}, "threshold_shift_V": -1.24, "largest_force_left_eV_per_angstrom": 0.396, "dopants": {"Bi": {"effective_coordination_number": 3.96, "oxygen_bond_angstrom": 2.187, "share_of_its_oxygens_on_Si": 0.19, "share_of_its_oxygens_on_Hf": 0.88}}, "Si_O_Si_bridges": 45, "oxygens_on_one_Si": 6, "O_O_bonds": 0}, "structure_from_the_learned_potentials": {"cell_angstrom": [10.5, 10.5, 28.0], "elements": "Si Si Si O O O O O Si O O O O O O O O O Si O Si O O O Si O O O O O Si O Si O O Si Si O Si Si Si O O O Si O O O Si O O Si O Si Si O O O O O O O O Si O O O Si Si O Si Si Hf O O Hf Hf O Hf O O O O O O Hf O Hf O Hf Hf O O Hf Hf O O O O Hf O O Hf O O O O Hf Hf Hf O Hf O O O O O Hf O O O O O Hf O Hf Hf O Hf O O O Hf O Hf O O O O O Hf O O O Bi O O Bi O O Bi Bi O O", "tags": "1010001100100101101101001010101101011000111101100110110100011001010110001221222122211212222212121222111211211122111121211121212211112222212111211111111111", "positions_angstrom": [[5.731, 8.054, 11.381], [5.356, 6.507, 5.869], [5.543, 1.6, 9.198], [4.18, 5.397, 5.708], [1.628, 4.806, 5.636], [1.114, 8.47, 7.803], [5.12, 4.011, 12.257], [7.036, 4.32, 10.649], [8.049, 5.33, 6.081], [6.78, 2.412, 8.534], [0.743, 9.847, 9.933], [6.089, 2.103, 6.017], [2.906, 4.525, 7.932], [3.3, 2.17, 12.463], [0.042, 10.028, 6.004], [9.126, 3.415, 11.945], [5.974, 6.487, 11.66], [6.75, 5.894, 5.276], [3.242, 5.515, 9.198], [6.857, 9.176, 11.814], [1.043, 8.726, 6.211], [5.455, 8.147, 9.781], [2.514, 9.02, 5.652], [9.442, 9.755, 8.337], [0.62, 0.984, 9.524], [4.476, 9.098, 7.555], [4.53, 8.473, 12.347], [7.927, 3.803, 6.589], [3.327, 10.367, 11.078], [8.487, 1.21, 6.786], [8.546, 4.674, 11.099], [4.491, 2.219, 10.265], [0.017, 8.71, 8.961], [8.561, 5.932, 12.105], [3.513, 2.834, 5.995], [3.22, 1.482, 10.978], [9.483, 1.814, 11.863], [0.571, 7.324, 5.55], [4.574, 1.642, 6.368], [4.758, 7.742, 8.389], [4.839, 2.558, 12.981], [9.847, 1.567, 10.304], [6.314, 0.481, 10.097], [5.733, 1.233, 12.594], [0.358, 5.767, 5.989], [1.915, 1.775, 10.084], [2.182, 7.886, 11.624], [5.62, 6.753, 7.452], [9.351, 6.058, 8.515], [2.316, 5.512, 10.55], [9.244, 4.935, 9.658], [4.083, 9.208, 5.974], [4.712, 5.115, 9.785], [2.185, 6.279, 12.025], [9.804, 0.37, 7.208], [9.736, 7.394, 9.43], [4.896, 7.964, 5.25], [0.142, 5.61, 7.61], [4.504, 1.344, 7.973], [8.193, 0.865, 12.105], [3.223, 5.826, 13.194], [0.369, 1.413, 7.913], [4.37, 0.25, 5.55], [5.656, 4.997, 11.096], [9.456, 5.36, 5.254], [0.675, 6.141, 16.874], [3.315, 7.041, 8.555], [3.09, 9.15, 12.142], [6.747, 0.325, 11.661], [8.207, 6.273, 7.401], [3.06, 4.377, 6.309], [7.349, 2.369, 6.998], [4.689, 5.263, 18.441], [9.763, 5.202, 22.694], [6.266, 8.009, 22.749], [7.831, 10.324, 18.541], [1.017, 9.16, 22.318], [9.765, 10.452, 22.695], [8.014, 3.91, 22.323], [6.116, 5.763, 14.539], [1.015, 7.691, 20.928], [1.013, 5.166, 20.736], [2.764, 5.203, 22.69], [9.042, 7.074, 14.533], [9.823, 0.845, 19.046], [2.765, 1.327, 21.22], [0.138, 1.52, 12.931], [8.017, 9.16, 22.323], [6.262, 2.76, 22.75], [6.264, 1.324, 21.225], [1.014, 3.911, 22.318], [8.012, 2.439, 20.936], [6.589, 4.233, 17.732], [2.766, 6.577, 21.22], [6.05, 2.334, 17.492], [4.523, 10.416, 20.737], [2.955, 8.909, 18.975], [2.766, 8.013, 22.745], [4.52, 5.167, 20.738], [4.515, 3.91, 22.32], [4.234, 3.383, 18.031], [4.561, 1.176, 16.895], [1.197, 10.242, 18.675], [8.016, 7.69, 20.934], [8.302, 6.228, 16.75], [6.109, 9.358, 18.347], [8.014, 5.163, 20.74], [4.285, 5.041, 14.753], [8.003, 5.464, 18.564], [1.743, 10.236, 15.217], [4.518, 7.691, 20.932], [9.763, 1.324, 21.222], [7.921, 1.472, 17.196], [9.398, 3.944, 18.394], [0.333, 8.841, 15.129], [4.409, 5.956, 16.621], [8.014, 10.414, 20.74], [4.372, 10.248, 18.478], [6.264, 5.201, 22.697], [8.688, 9.062, 17.394], [6.26, 6.379, 19.134], [0.705, 6.02, 12.632], [1.013, 10.416, 20.736], [9.904, 2.276, 17.361], [9.768, 8.012, 22.746], [9.809, 7.726, 16.478], [4.519, 9.16, 22.32], [1.013, 2.439, 20.929], [0.758, 5.101, 18.561], [2.183, 1.688, 14.989], [6.156, 1.296, 19.127], [0.689, 8.545, 17.824], [6.266, 6.574, 21.224], [4.516, 2.441, 20.93], [9.764, 6.575, 21.222], [6.265, 10.45, 22.699], [2.766, 10.453, 22.688], [2.769, 1.084, 19.007], [2.763, 2.763, 22.744], [2.727, 5.995, 18.946], [2.773, 2.412, 16.898], [3.052, 9.722, 16.579], [9.765, 2.762, 22.747], [10.052, 2.973, 15.537], [1.04, 3.196, 14.054], [9.746, 6.413, 19.145], [2.748, 4.047, 15.718], [2.576, 7.564, 17.223], [4.95, 3.05, 14.513], [1.255, 3.246, 17.958], [8.031, 5.226, 14.843], [9.795, 7.562, 12.672], [2.537, 9.707, 13.511], [0.92, 0.853, 16.973]]}, "structure_after_r2SCAN": {"cell_angstrom": [10.5, 10.5, 28.0], "elements": "Si Si Si O O O O O Si O O O O O O O O O Si O Si O O O Si O O O O O Si O Si O O Si Si O Si Si Si O O O Si O O O Si O O Si O Si Si O O O O O O O O Si O O O Si Si O Si Si Hf O O Hf Hf O Hf O O O O O O Hf O Hf O Hf Hf O O Hf Hf O O O O Hf O O Hf O O O O Hf Hf Hf O Hf O O O O O Hf O O O O O Hf O Hf Hf O Hf O O O Hf O Hf O O O O O Hf O O O Bi O O Bi O O Bi Bi O O", "tags": "1010001100100101101101001010101101011000111101100110110100011001010110001221222122211212222212121222111211211122111121211121212211112222212111211111111111", "positions_angstrom": [[5.524, 8.045, 11.425], [5.356, 6.507, 5.869], [5.511, 1.645, 9.202], [4.18, 5.397, 5.708], [1.628, 4.806, 5.636], [1.114, 8.47, 7.803], [5.073, 4.003, 12.341], [6.832, 4.332, 10.557], [8.049, 5.33, 6.081], [6.78, 2.412, 8.534], [0.733, 9.875, 9.92], [6.089, 2.103, 6.017], [2.906, 4.525, 7.932], [3.216, 2.21, 12.417], [0.042, 10.028, 6.004], [8.901, 3.314, 11.811], [5.844, 6.493, 11.69], [6.75, 5.894, 5.276], [3.073, 5.547, 9.181], [6.613, 9.175, 11.898], [1.043, 8.726, 6.211], [5.401, 8.14, 9.803], [2.514, 9.02, 5.652], [9.442, 9.755, 8.337], [0.567, 1.0, 9.523], [4.476, 9.098, 7.555], [4.25, 8.48, 12.298], [7.927, 3.803, 6.589], [3.332, 10.447, 10.947], [8.487, 1.21, 6.786], [8.368, 4.621, 10.99], [4.436, 2.316, 10.219], [0.017, 8.71, 8.961], [8.435, 5.864, 11.983], [3.513, 2.834, 5.995], [3.169, 1.56, 10.919], [9.283, 1.722, 11.791], [0.571, 7.324, 5.55], [4.574, 1.642, 6.368], [4.758, 7.742, 8.389], [4.701, 2.568, 13.037], [9.732, 1.492, 10.258], [6.179, 0.5, 10.134], [5.612, 1.253, 12.678], [0.358, 5.767, 5.989], [1.808, 1.853, 10.115], [2.072, 7.962, 11.189], [5.62, 6.753, 7.452], [9.351, 6.058, 8.515], [1.905, 5.565, 10.316], [9.121, 4.883, 9.579], [4.083, 9.208, 5.974], [4.43, 5.131, 9.956], [1.864, 6.426, 11.738], [9.804, 0.37, 7.208], [9.739, 7.387, 9.42], [4.896, 7.964, 5.25], [0.142, 5.61, 7.61], [4.504, 1.344, 7.973], [8.03, 0.762, 12.065], [2.957, 5.862, 12.785], [0.369, 1.413, 7.913], [4.37, 0.25, 5.55], [5.496, 5.006, 11.138], [9.456, 5.36, 5.254], [-0.109, 6.358, 16.258], [3.315, 7.041, 8.555], [2.862, 9.203, 11.902], [6.548, 0.304, 11.705], [8.207, 6.273, 7.401], [3.06, 4.377, 6.309], [7.349, 2.369, 6.998], [3.87, 5.471, 17.934], [8.933, 5.445, 22.084], [5.436, 8.252, 22.139], [7.02, 10.628, 17.949], [0.186, 9.403, 21.708], [8.935, 10.694, 22.085], [7.184, 4.152, 21.712], [5.562, 5.95, 14.286], [0.185, 7.933, 20.317], [0.183, 5.408, 20.126], [1.934, 5.445, 22.079], [8.238, 7.355, 14.066], [9.002, 1.113, 18.442], [1.935, 1.569, 20.609], [-0.13, 1.378, 12.914], [7.187, 9.402, 21.712], [5.432, 3.002, 22.14], [5.434, 1.566, 20.614], [0.184, 4.153, 21.707], [7.182, 2.681, 20.326], [5.77, 4.445, 17.162], [1.936, 6.819, 20.609], [5.264, 2.571, 16.713], [3.693, 10.658, 20.127], [2.158, 9.131, 18.386], [1.936, 8.255, 22.135], [3.69, 5.409, 20.128], [3.685, 4.152, 21.71], [3.476, 3.587, 17.444], [3.773, 1.28, 16.418], [0.387, 10.47, 18.005], [7.185, 7.932, 20.323], [7.568, 6.45, 16.234], [5.349, 9.544, 17.829], [7.184, 5.405, 20.129], [3.801, 5.21, 14.485], [7.176, 5.662, 18.005], [0.839, 10.59, 14.488], [3.687, 7.933, 20.321], [8.932, 1.566, 20.612], [7.146, 1.746, 16.537], [8.594, 4.188, 17.818], [-0.415, 8.957, 14.476], [3.651, 6.275, 16.148], [7.184, 10.656, 20.13], [3.64, 10.446, 17.985], [5.434, 5.443, 22.086], [7.887, 9.399, 16.748], [5.432, 6.603, 18.544], [0.468, 6.393, 12.54], [0.183, 10.658, 20.125], [9.094, 2.546, 16.752], [8.938, 8.254, 22.135], [8.97, 7.96, 15.988], [3.688, 9.403, 21.71], [0.182, 2.682, 20.318], [-0.056, 5.348, 17.956], [1.694, 1.932, 14.604], [5.393, 1.545, 18.482], [-0.142, 8.719, 17.305], [5.436, 6.816, 20.613], [3.685, 2.683, 20.32], [8.934, 6.817, 20.611], [5.435, 10.693, 22.088], [1.936, 10.695, 22.078], [1.938, 1.334, 18.396], [1.933, 3.005, 22.133], [1.908, 6.235, 18.337], [2.017, 2.504, 16.531], [1.932, 10.08, 16.08], [8.935, 3.004, 22.137], [9.463, 3.39, 14.987], [0.64, 3.57, 13.721], [8.922, 6.664, 18.536], [2.095, 4.253, 15.222], [1.757, 7.858, 16.595], [4.722, 3.093, 14.584], [0.456, 3.473, 17.413], [7.498, 5.398, 14.33], [9.431, 7.849, 12.468], [2.03, 9.738, 13.13], [-0.042, 1.078, 16.309]]}, "run_times": ["melt and quench of 2 cells with the learned potential PET-MAD, 64 runs (154 atoms): 1,754 to 5,091 s each on 4 vCPUs (AMD EPYC, Intel Xeon).", "r²SCAN relaxation, 128 runs (154 atoms): 95 to 1,143 s each on 16 vCPUs (AMD EPYC, Intel Xeon).", "HSE06 single point, 4 runs (154 atoms): 344 to 1,081 s each on 16 vCPUs (AMD EPYC, Intel Xeon)."]}